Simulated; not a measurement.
{"formula": "Cs2KHgBr5", "space_group": "Cmc2_1", "property": "orbital make-up of the electronic states", "method": {"name": "r²SCAN+rVV10, with Löwdin's projections of the states", "program": "our DFT code", "known_error": "In our tests on 61 crystals, our DFT code and VASP agreed within 0.05 eV on a centre and 1 point on a share nine times in ten, but another choice of orbitals often changes a share by 10 to 60% of itself, and typically moves a centre by 0.1 eV, or by 0.3 for an early metal's d and 0.7 for a metal's p."}, "notes": ["Our DFT code projects the states on free atoms' orbitals, made orthogonal by Löwdin's method, and our own script averages over energy, so counts and shares are approximate.", "A shell's centre is the mean energy of the middle 80% of its filled states, over all its element's atoms, and its marks are the means around their 10% and 90% points. Its count includes its share of the bonds, so a formally empty shell has one too.", "Energies are from the valence-band top, and states are counted down to −17 eV. A shell may have gaps between its marks, so its centre is a mean and needn't be a level. Weight in a distant band can pull a mark far out, and the centre too.", "The shares of the highest filled and the lowest empty state are means over any states that are degenerate with them. Those within 0.3 eV can differ, since a flatter band nearby can outweigh that state.", "The empty d shell of Cs isn't projected on, so the other atoms' shares take in part of that weight.", "These states are calculated without spin–orbit coupling, which would split Br 4p, Cs 5p and Hg 5d.", "The remaining notes are on the crystal's structure and ground state.", "The gap of a halide in r²SCAN+rVV10 is typically 25 to 35% too narrow, by our tests."], "caution": "Some of these results are doubtful; see the notes after them.", "structure": {"cell": {"a": 4.756, "b": 19.535, "c": 14.499}, "sites": [["Cs", "4a", 0, 0.1074, 0], ["Cs", "4a", 0, 0.1527, 0.3766], ["K", "4a", 0, 0.21, 0.6772], ["Hg", "4a", 0, 0.4791, 0.2567], ["Br", "4a", 0, 0.041, 0.6639], ["Br", "4a", 0, 0.2835, 0.0332], ["Br", "4a", 0, 0.3391, 0.3175], ["Br", "4a", 0, 0.3813, 0.6908], ["Br", "4a", 0, 0.4792, 0.9299]], "relaxed_in": "r²SCAN+rVV10", "starting_structure": "a calculated one from the Alexandria database"}, "values": {"filled_shells": {"Cs 5p": {"electrons_per_atom": 6.0, "centre_eV": -6.43, "lower_mark_eV": -6.6, "upper_mark_eV": -6.2}, "K 3p": {"electrons_per_atom": 6.0, "centre_eV": -11.73, "lower_mark_eV": -12.0, "upper_mark_eV": -11.6}, "Hg 5d": {"electrons_per_atom": 10.0, "centre_eV": -5.5, "lower_mark_eV": -5.8, "upper_mark_eV": -4.5}, "Br 4p": {"electrons_per_atom": 5.7, "centre_eV": -0.92, "lower_mark_eV": -2.7, "upper_mark_eV": -0.2}}, "shares_within_0.3_eV_of_the_valence_band_top_percent": {"Br 4p": 95, "Hg 5d": 2, "the rest": 3}, "shares_within_0.3_eV_of_the_conduction_band_bottom_percent": {"Br 4p": 37, "the rest": 63}, "shares_of_the_highest_filled_state_percent": {"Br 4p": 95, "Hg 5d": 3, "the rest": 2}, "shares_of_the_lowest_empty_state_percent": {"Br 4p": 33, "the rest": 67}}, "ground_state": {"method": "r²SCAN+rVV10", "program": "our DFT code", "energy_above_hull_meV_per_atom": 31, "magnetic_order": "none"}, "notes_on_the_results": {"notes": ["The highest energy at which Cs 5p holds most of the states is −6.21 eV, and the next band begins 0.35 eV above that. The highest energy at which K 3p holds most of the states is −11.56 eV, and the next band begins 4.85 eV above that.", "The rest of the states lies in shells that aren't named, such as most elements' outer s, or in no orbital, as between the atoms. At the conduction-band bottom it is so large that the named shells are a poor description. Most metals' empty p shells aren't projected on, so their neighbours' counts and shares take in part of that weight.", "The remaining notes are on the crystal's structure and ground state.", "The crystal's relaxation moved far from the starting structure."]}, "run_times": {"this_property": ["Our DFT code, r²SCAN+rVV10 single point with density of states (18 atoms, 108 k-points, 576-point k-mesh for the density of states): 4.0 min on 16 vCPUs (Intel Xeon)."]}}